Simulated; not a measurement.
{"formula": "VMnGe", "space_group": "P-62m", "property": "relaxed structure and formation energy", "method": {"name": "r²SCAN", "program": "dft", "known_error": "On magnetic metals in our tests, it missed measured formation enthalpies by 0.08 eV per atom and volumes by 2% on average. Its competing phases and elements may have used any of our builds. Put on one zero, their energies agreed within 0.13 meV per atom in nine of ten, but about one magnetic run in fifty ended in another state."}, "notes": ["The hull is built from a list of measured and predicted phases of these elements, in the same method. Most of those were relaxed by a learned potential and then loosely by DFT, which in a few left the potential's cell as it was.", "In our tests the cohesive energies of 22 transition metals missed by 0.4 eV per atom on average, and a compound carries its elements' errors in proportion.", "The states at the Fermi level are averaged over about 0.1 eV.", "A label such as Ge1 counts that element's sites, in the structure's order.", "The formation energy is relative to bcc V, antiferromagnetic δ-Mn (lower in r²SCAN than its usual form) and diamond Ge.", "r²SCAN can give a metal moments that are too large, or that the real one lacks, and can choose the wrong order.", "r²SCAN's large moments on V or Mn made several metals' volumes over 5% too large in our tests."], "caution": "Some of these results are doubtful; see the notes after them.", "structure": {"cell": {"a": 6.731, "c": 3.259}, "sites": [["V", "3f", 0.3962, 0, 0], ["Mn", "3g", 0.7335, 0, 0.5], ["Ge", "1a", 0, 0, 0], ["Ge", "2d", "1/3", "2/3", 0.5]], "relaxed_in": "r²SCAN", "before_relaxation": {"source": "a calculated one from the Alexandria database", "space_group": "P-62m", "cell": {"a": 6.705, "c": 2.983}, "sites": [["V", "3f", 0.3884, 0, 0], ["Mn", "3g", 0.7235, 0, 0.5], ["Ge", "1a", 0, 0, 0], ["Ge", "2d", "1/3", "2/3", 0.5]]}}, "values": {"formation_energy_eV_per_atom": -0.275, "energy_above_hull_meV_per_atom": 29, "cohesive_energy_eV_per_atom": 4.2, "band_gap_eV": 0.0, "states_at_fermi_level_per_eV_per_atom": 0.46, "unenhanced_sommerfeld_coefficient_mJ_per_K2_per_mol_of_atoms": 1.08, "density_g_per_cm3": 6.95, "volume_Å3_per_atom": 14.21, "magnetic_order": "antiferromagnetic", "kind_of_order_is_decided_in_this_method": false, "net_moment_μB_per_formula_unit": 0.0, "dimensions_of_bonding": 3, "is_polar": false, "nearest_neighbours_Å": {"Mn–Ge": 2.42, "V–Ge": 2.63}, "neighbours": {"V": "5 Ge (4 at 2.63 and 1 at 2.67 Å), 6 Mn (2 at 2.79 and 4 at 2.86 Å) and 2 V at 3.26 Å", "Mn": "4 Ge (2 at 2.42 and 2 at 2.50 Å) and 6 V (2 at 2.79 and 4 at 2.86 Å)", "Ge1": "6 Mn at 2.42 Å and 3 V at 2.67 Å", "Ge2": "3 Mn at 2.50 Å and 6 V at 2.63 Å"}, "shortest_distances_of_other_pairs_Å": {"Mn–Mn": 3.11, "Ge–Ge": 3.26}, "lowest_mixture_of_other_formulas": [{"formula": "V5Ge3", "space_group": "I4/mcm", "share_of_atoms": 0.533, "formation_energy_eV_per_atom": -0.422, "structure_is_from": "the Materials Project"}, {"formula": "Mn5Ge2", "space_group": "Ibam", "share_of_atoms": 0.467, "formation_energy_eV_per_atom": -0.169, "structure_is_from": "the Materials Project"}], "energy_above_that_mixture_meV_per_atom": 29}, "notes_on_the_results": {"notes": ["DFT reaches this structure both by itself and after a learned potential has taken the relaxation's first steps. No distortion of lower symmetry was looked for, except any that an order of spins or orbitals brings, so the crystal may be unstable against one.", "Another structure of this formula, one built by analogy with a form of VNiGe, in space group Pnma, lies 1 meV per atom above the crystal, which counts as a tie, and has nearly the same volume.", "The relaxed crystal is itself among the listed phases, one built by analogy with a form of NbMnGe.", "The magnetic order is undecided, since the lowest states are too close to rank with confidence.", "In its magnetic order, a distortion strains the crystal by up to 1.0% and shifts atoms by up to 0.08 Å, which is averaged out in the structure that is given."]}, "run_times": {"relaxation_and_ground_state": ["The learned potential PET-OMat, first guess at the structure, which DFT may not use (9 atoms): 6 s on 4 vCPUs (AMD EPYC).", "r²SCAN single point, 5 runs (9 atoms, spin-polarised): from 59 s (128 k-points) to 5.6 min (432 k-points, light settings) on 4 vCPUs (Intel Xeon), summing to 14 min.", "r²SCAN relaxation, 5 runs (spin-polarised): from 16 s (9 atoms, 432 k-points, 4 steps) to 66 s (9 atoms, 432 k-points, 8 steps) on 16 vCPUs (Intel Xeon), summing to 3.5 min.", "r²SCAN relaxation (9 atoms, 144 k-points, spin-polarised, 5 steps): 45 s on 4 vCPUs (Intel Xeon).", "r²SCAN single point, 12 runs (9 atoms, spin-polarised): from 30 s (468 k-points, light settings) to 84 s (1,024 k-points) on 4 vCPUs (Intel Xeon), summing to 9.9 min.", "r²SCAN single point, 18 runs (spin-polarised): from 6 s (9 atoms, 468 k-points, light settings) to 62 s (18 atoms, 324 k-points, light settings) on 16 vCPUs, summing to 7.9 min.", "r²SCAN single point with band energies (18 atoms, 512 k-points, bands at 170 k-points, spin-polarised): 2.1 min on 16 vCPUs (Intel Xeon).", "Together these used 5.2 vCPU-hours."]}}